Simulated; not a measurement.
{"formula": "BaLaBiCuO5", "space_group": "P4mm", "property": "relaxed structure and formation energy", "method": {"name": "r²SCAN", "program": "dft", "known_error": "On oxides and halides in our tests, it missed measured formation enthalpies by 0.07 eV per atom and volumes by 1% on average. Its competing phases and elements may have used any of our builds. Put on one zero, their energies agreed within 0.13 meV per atom in nine of ten, but about one magnetic run in fifty ended in another state."}, "notes": ["A learned potential took the relaxation's first steps, and DFT finished it. No distortion of lower symmetry was looked for, except any that an order of spins or orbitals brings, so the crystal may be unstable against one.", "The values with spin–orbit coupling rest on a further run, with no atom moved and the spins started along c. All the others leave it out. In our tests on four compounds of Pb, formation energies lay 0.12 eV per atom below measured enthalpies on average without the coupling, and 0.03 below with it.", "The hull is built from a list of measured and predicted phases of these elements, in the same method. Most of those were relaxed by a learned potential and then loosely by DFT, which in a few left the potential's cell as it was.", "In our tests the cohesive energies of 22 transition metals missed by 0.4 eV per atom on average, and a compound carries its elements' errors in proportion.", "Without spin–orbit coupling, which lowers free atoms of Tl, Pb, Bi and Po, the cohesive energy is too high.", "A label such as O1 counts that element's sites, in the structure's order.", "Our list of phases has no other structure of this formula, so none was compared.", "r²SCAN binds monovalent Cu in oxides too weakly against divalent Cu and the metal, by about 0.1 eV for each Cu atom in our test against measurement. So it makes Cu₂O unstable against CuO and Cu, though the real one is stable.", "Its gap is called direct or indirect in the zone of the magnetic cell, which is twice as large as the crystal's primitive cell and folds its bands.", "r²SCAN can choose the wrong magnetic order, or give one to a crystal that really has none."], "caution": "Some of these results are doubtful; see the notes after them.", "values": {"formation_energy_eV_per_atom": -2.168, "energy_above_hull_meV_per_atom": 82, "cohesive_energy_eV_per_atom": 5.1, "band_gap_eV": 0.06, "gap_is_direct": false, "least_direct_gap_eV": 0.17, "density_g_per_cm3": 7.17, "volume_Å3_per_atom": 16.17, "magnetic_order": "antiferromagnetic", "kind_of_order_is_decided_in_this_method": true, "net_moment_μB_per_formula_unit": 0.0, "formation_energy_with_spin_orbit_eV_per_atom": -2.118, "band_gap_with_spin_orbit_eV": 0.05, "dimensions_of_bonding": 3, "is_polar": true, "nearest_neighbours_Å": {"Cu–O": 2.01, "Bi–O": 2.26, "La–O": 2.48, "Ba–O": 2.82}, "neighbours": {"Ba": "8 O (4 at 2.82 and 4 at 2.89 Å)", "La": "8 O (4 at 2.48 and 4 at 2.57 Å) [LaO₈ cube]", "Bi": "5 O (4 at 2.26 and 1 at 2.38 Å) [distorted BiO₅ square pyramid]", "Cu": "5 O (4 at 2.01 and 1 at 2.40 Å) [CuO₅ square pyramid]", "O1": "1 Bi at 2.38 Å, 1 Cu at 2.40 Å (Bi–O–Cu 180°) and 4 Ba at 2.89 Å", "O2": "2 Cu at 2.01 Å (168° apart), 2 La at 2.57 Å and 2 Ba at 2.82 Å", "O3": "2 Bi at 2.26 Å and 2 La at 2.48 Å"}, "shortest_distances_of_other_pairs_Å": {"Ba–Cu": 3.35, "La–Cu": 3.36, "Ba–La": 3.61, "La–Bi": 3.79, "Ba–Ba": 4.0, "La–La": 4.0, "Bi–Bi": 4.0, "Cu–Cu": 4.0}, "lowest_mixture_of_other_formulas": [{"formula": "Ba2Bi2O5", "space_group": "P2_1/c", "share_of_atoms": 0.292, "formation_energy_eV_per_atom": -2.091, "structure_is_from": "the Materials Project"}, {"formula": "La2CuO4", "space_group": "I4/mmm", "share_of_atoms": 0.211, "formation_energy_eV_per_atom": -2.874, "structure_is_from": "the Materials Project"}, {"formula": "La3Bi5O12", "space_group": "I-43m", "share_of_atoms": 0.185, "formation_energy_eV_per_atom": -2.251, "structure_is_by_analogy": true}, {"formula": "Ba2LaCu4O8", "space_group": "Cmmm", "share_of_atoms": 0.174, "formation_energy_eV_per_atom": -1.875, "structure_is_by_analogy": true}, {"formula": "Ba2LaCu3O6", "space_group": "P4/mmm", "share_of_atoms": 0.139, "formation_energy_eV_per_atom": -2.101, "structure_is_from": "the Materials Project"}], "energy_above_that_mixture_meV_per_atom": 82}, "structure": {"cell": {"a": 3.995, "c": 9.119}, "sites": [["Ba", "1a", 0, 0, 0], ["La", "1a", 0, 0, 0.3964], ["Bi", "1b", 0.5, 0.5, 0.673], ["Cu", "1b", 0.5, 0.5, 0.1965], ["O", "1b", 0.5, 0.5, 0.9338], ["O", "2c", 0.5, 0, 0.2187], ["O", "2c", 0.5, 0, 0.5579]], "relaxed_in": "r²SCAN", "before_relaxation": {"source": "a calculated one from the Alexandria database", "space_group": "P4mm", "cell": {"a": 4.04, "c": 9.216}, "sites": [["Ba", "1a", 0, 0, 0], ["La", "1a", 0, 0, 0.396], ["Bi", "1b", 0.5, 0.5, 0.6684], ["Cu", "1b", 0.5, 0.5, 0.2006], ["O", "1b", 0.5, 0.5, 0.9218], ["O", "2c", 0.5, 0, 0.2186], ["O", "2c", 0.5, 0, 0.5534]]}}, "notes_on_the_results": {"notes": ["Through its 8 O, Ba shares faces with 4 Ba, 1 La and 4 Cu, and corners with 4 Ba, 4 La and 4 Bi. Through its 8 O, La shares a face with 1 Ba, edges with 4 La, 4 Bi and 4 Cu, and corners with 4 Ba. Through its 5 O, Bi shares edges with 4 La, and corners with 4 Ba, 4 Bi (Bi–O–Bi 125°) and 1 Cu. Through its 5 O, Cu shares faces with 4 Ba, edges with 4 La, and corners with 1 Bi and 4 Cu (Cu–O–Cu 168°).", "The formation energy is relative to bcc Ba, double hcp La, rhombohedral Bi, fcc Cu and O₂ molecules.", "Spin–orbit coupling changes the gap by at most a third, and on average narrows the direct gaps by under a third of the least one, so the bands are taken not to be inverted by it.", "Without a U, the gap in r²SCAN of a compound with moments on an open d shell can be several times too narrow."]}, "run_times": {"relaxation_and_ground_state": ["The learned potential PET-MAD, first guess at the structure, which DFT may not use (9 atoms): 15 s on 4 vCPUs (AMD EPYC).", "r²SCAN single point, 11 runs: from 9 s (9 atoms, 128 k-points, light settings) to 25 s (18 atoms, 64 k-points, spin-polarised, light settings) on 4 vCPUs (AMD EPYC), summing to 3.0 min.", "r²SCAN single point (18 atoms, 294 k-points, spin-polarised): 19 s on 16 vCPUs (AMD EPYC).", "r²SCAN relaxation, 5 runs (spin-polarised): from 17 s to 23 s (both of those: 9 atoms, 256 k-points, 6 steps) on 16 vCPUs (AMD EPYC), summing to 99 s.", "r²SCAN single point with band energies, 3 runs (18 atoms, spin-polarised): from 11 s (100 k-points, bands at 11 k-points) to 38 s (294 k-points, bands at 98 k-points) on 16 vCPUs (AMD EPYC), summing to 71 s.", "r²SCAN+SOC single point with band energies, 2 runs (18 atoms, 100 k-points): 29 s (bands at 11 k-points) and 30 s (with a search for the band edges over many further k-points) on 16 vCPUs (AMD EPYC).", "Together these used 79 vCPU-minutes."]}}